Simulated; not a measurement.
{"series": "on several surfaces: MnCp₂ binds at X–H and loses Cp as CpH", "what_changes": "the surface", "about": "These values are gathered from the members' own records, and the series may have further members that aren't given here. A pair of members is compared in the methods that have both. The methods disagree on it if two put it in opposite orders, each by more than any stated margin, and it's otherwise too close to tell if one is within that margin. Signs are counted likewise. A percentage is null where the mean size is within the margin. Agreement between methods doesn't show that they're right.", "quantities": [{"quantity": "the saddle's energy from the gas, in eV", "methods_and_checks": [{"for": ["Si(100)-(2×1), with one H on each dimer atom"], "about": "Plane-wave PAW DFT on slabs in the DFT code, with no zero-point terms. A learned potential proposed the structures, r²SCAN+rVV10 converged them, and any other method is a single point on those. This sort of step hasn't been checked against measurements. Where 17 of our saddles' energies from the gas were set against experiments, mostly for small molecules on silicon and metals, r²SCAN+rVV10 was off by 0.38 eV on average (70% of their mean size), and too low in 16. On the same structures the error was 0.30 eV (55%) in rev-vdW-DF2, 0.28 eV (51%) in RPBE. RPBE has no dispersion term, so can put a state that dispersion binds, as it does a large adsorbed molecule, far too high. The methods' agreement is therefore also counted without it. A value “on a cluster” is a hybrid's on the slab, corrected to the named method on a cluster that is cut from it, and so isn't independent of that hybrid's."}, {"for": ["hydroxylated α-Al₂O₃(0001), with 15.3 bridging OH per nm²", "β-Si₃N₄(0001) with 6.0 NH₂ and 6.0 NH per nm²"], "about": "Plane-wave PAW DFT on slabs in the DFT code, with no zero-point terms. A learned potential proposed the structures, r²SCAN+rVV10 converged them, and any other method is a single point on those. This sort of step missed our check against measurements. Against 4 measured apparent activation energies, of silanes with silica's OH and of water with Al–CH₃, with zero-point terms added, r²SCAN+rVV10 was off by 0.27 eV on average (31% of their mean size), and too low in 2. On the same structures the error was 0.26 eV (30%) in HSE06-D3(BJ), 0.28 eV (33%) in rev-vdW-DF2, 0.48 eV (56%) in RPBE. Of 5 differences over 0.3 eV between those cases, r²SCAN+rVV10 had the right sign in 3, and was off by 0.45 eV (55%) on average. One reference was measured in supercritical CO₂, and one is our slope through two measured rates. No barrier of a metal precursor, or on a nitride, was checked. As a rough test of energies, one molecule's ligand exchanges in r²SCAN+rVV10 released this share of a whole cycle's measured heat, which includes the film's condensation: 72% for Al₂O₃. RPBE has no dispersion term, so can put a state that dispersion binds, as it does a large adsorbed molecule, far too high. The methods' agreement is therefore also counted without it."}, {"for": ["α-cristobalite SiO₂(101) with 4.9 single silanols per nm²"], "about": "Plane-wave PAW DFT on slabs in the DFT code, with no zero-point terms. A learned potential proposed the structures, r²SCAN+rVV10 converged them, and any other method is a single point on those. This sort of step missed our check against measurements. Against 4 measured apparent activation energies, of silanes with silica's OH and of water with Al–CH₃, with zero-point terms added, r²SCAN+rVV10 was off by 0.27 eV on average (31% of their mean size), and too low in 2. On the same structures the error was 0.26 eV (30%) in HSE06-D3(BJ), 0.28 eV (33%) in rev-vdW-DF2, 0.48 eV (56%) in RPBE. Of 5 differences over 0.3 eV between those cases, r²SCAN+rVV10 had the right sign in 3, and was off by 0.45 eV (55%) on average. One reference was measured in supercritical CO₂, and one is our slope through two measured rates. No barrier of a metal precursor, or on a nitride, was checked. As a rough test of energies, one molecule's ligand exchanges in r²SCAN+rVV10 released this share of a whole cycle's measured heat, which includes the film's condensation: 72% for Al₂O₃. RPBE has no dispersion term, so can put a state that dispersion binds, as it does a large adsorbed molecule, far too high. The methods' agreement is therefore also counted without it. A value “on a cluster” is a hybrid's on the slab, corrected to the named method on a cluster that is cut from it, and so isn't independent of that hybrid's."}], "members": [{"member": "Si(100)-(2×1), with one H on each dimer atom", "note": "Only a later part of the step has a saddle."}, {"member": "hydroxylated α-Al₂O₃(0001), with 15.3 bridging OH per nm²", "note": "Only a later part of the step has a saddle."}, {"member": "α-cristobalite SiO₂(101) with 4.9 single silanols per nm²", "note": "Its own record lists a doubt.", "r²SCAN+rVV10": -0.45, "HSE06-D3(BJ)": -0.52, "rev-vdW-DF2": -0.31, "RPBE": 0.72}, {"member": "β-Si₃N₄(0001) with 6.0 NH₂ and 6.0 NH per nm²", "r²SCAN+rVV10": 0.42, "HSE06-D3(BJ)": 0.29, "rev-vdW-DF2": 0.5, "RPBE": 1.75, "ωB97M-V": 0.58}], "agreement": {"margin": 0.03, "all methods but RPBE": {"on_each_member's_sign": {"agree": 2, "disagree": 0}, "on_each_pair's_order": {"agree": 1, "disagree": 0}}, "all methods": {"on_each_member's_sign": {"agree": 1, "disagree": 1}, "on_each_pair's_order": {"agree": 1, "disagree": 0}}, "HSE06-D3(BJ) against r²SCAN+rVV10": {"on_each_member's_sign": {"agree": 2, "disagree": 0}, "on_each_pair's_order": {"agree": 1, "disagree": 0}, "mean_difference": -0.1, "mean_absolute_difference_as_percent_of_the_mean_size": 23.0, "mean_absolute_difference_in_changes_between_members_as_percent_of_their_mean_size": 6.9}, "rev-vdW-DF2 against r²SCAN+rVV10": {"on_each_member's_sign": {"agree": 2, "disagree": 0}, "on_each_pair's_order": {"agree": 1, "disagree": 0}, "mean_difference": 0.11, "mean_absolute_difference_as_percent_of_the_mean_size": 25.3, "mean_absolute_difference_in_changes_between_members_as_percent_of_their_mean_size": 6.9}, "RPBE against r²SCAN+rVV10": {"on_each_member's_sign": {"agree": 1, "disagree": 1}, "on_each_pair's_order": {"agree": 1, "disagree": 0}, "mean_difference": 1.25, "mean_absolute_difference_as_percent_of_the_mean_size": 287.4, "mean_absolute_difference_in_changes_between_members_as_percent_of_their_mean_size": 18.4}}}, {"quantity": "the reaction energy, in eV", "methods_and_checks": [{"for": ["Si(100)-(2×1), with one H on each dimer atom"], "about": "Plane-wave PAW DFT on slabs in the DFT code, with no zero-point terms. A learned potential proposed the structures, r²SCAN+rVV10 converged them, and any other method is a single point on those. This sort of step hasn't been checked against measurements. Where 17 of our saddles' energies from the gas were set against experiments, mostly for small molecules on silicon and metals, r²SCAN+rVV10 was off by 0.38 eV on average (70% of their mean size), and too low in 16. On the same structures the error was 0.30 eV (55%) in rev-vdW-DF2, 0.28 eV (51%) in RPBE. RPBE has no dispersion term, so can put a state that dispersion binds, as it does a large adsorbed molecule, far too high. The methods' agreement is therefore also counted without it. A value “on a cluster” is a hybrid's on the slab, corrected to the named method on a cluster that is cut from it, and so isn't independent of that hybrid's."}, {"for": ["hydroxylated α-Al₂O₃(0001), with 15.3 bridging OH per nm²", "β-Si₃N₄(0001) with 6.0 NH₂ and 6.0 NH per nm²"], "about": "Plane-wave PAW DFT on slabs in the DFT code, with no zero-point terms. A learned potential proposed the structures, r²SCAN+rVV10 converged them, and any other method is a single point on those. This sort of step missed our check against measurements. Against 4 measured apparent activation energies, of silanes with silica's OH and of water with Al–CH₃, with zero-point terms added, r²SCAN+rVV10 was off by 0.27 eV on average (31% of their mean size), and too low in 2. On the same structures the error was 0.26 eV (30%) in HSE06-D3(BJ), 0.28 eV (33%) in rev-vdW-DF2, 0.48 eV (56%) in RPBE. Of 5 differences over 0.3 eV between those cases, r²SCAN+rVV10 had the right sign in 3, and was off by 0.45 eV (55%) on average. One reference was measured in supercritical CO₂, and one is our slope through two measured rates. No barrier of a metal precursor, or on a nitride, was checked. As a rough test of energies, one molecule's ligand exchanges in r²SCAN+rVV10 released this share of a whole cycle's measured heat, which includes the film's condensation: 72% for Al₂O₃. RPBE has no dispersion term, so can put a state that dispersion binds, as it does a large adsorbed molecule, far too high. The methods' agreement is therefore also counted without it."}, {"for": ["α-cristobalite SiO₂(101) with 4.9 single silanols per nm²"], "about": "Plane-wave PAW DFT on slabs in the DFT code, with no zero-point terms. A learned potential proposed the structures, r²SCAN+rVV10 converged them, and any other method is a single point on those. This sort of step missed our check against measurements. Against 4 measured apparent activation energies, of silanes with silica's OH and of water with Al–CH₃, with zero-point terms added, r²SCAN+rVV10 was off by 0.27 eV on average (31% of their mean size), and too low in 2. On the same structures the error was 0.26 eV (30%) in HSE06-D3(BJ), 0.28 eV (33%) in rev-vdW-DF2, 0.48 eV (56%) in RPBE. Of 5 differences over 0.3 eV between those cases, r²SCAN+rVV10 had the right sign in 3, and was off by 0.45 eV (55%) on average. One reference was measured in supercritical CO₂, and one is our slope through two measured rates. No barrier of a metal precursor, or on a nitride, was checked. As a rough test of energies, one molecule's ligand exchanges in r²SCAN+rVV10 released this share of a whole cycle's measured heat, which includes the film's condensation: 72% for Al₂O₃. RPBE has no dispersion term, so can put a state that dispersion binds, as it does a large adsorbed molecule, far too high. The methods' agreement is therefore also counted without it. A value “on a cluster” is a hybrid's on the slab, corrected to the named method on a cluster that is cut from it, and so isn't independent of that hybrid's."}], "members": [{"member": "Si(100)-(2×1), with one H on each dimer atom", "note": "Its own record lists a doubt.", "r²SCAN+rVV10": 0.21, "HSE06-D3(BJ)": -0.05, "rev-vdW-DF2": 0.11, "RPBE": 0.14}, {"member": "hydroxylated α-Al₂O₃(0001), with 15.3 bridging OH per nm²", "note": "Its own record lists a doubt. Its largest rise ends at a product far above its lowest.", "r²SCAN+rVV10": -0.7, "HSE06-D3(BJ)": -0.96, "rev-vdW-DF2": -0.64, "RPBE": -0.2}, {"member": "α-cristobalite SiO₂(101) with 4.9 single silanols per nm²", "note": "Its own record lists a doubt.", "r²SCAN+rVV10": -0.57, "HSE06-D3(BJ)": -0.69, "rev-vdW-DF2": -0.53, "RPBE": -0.27}, {"member": "β-Si₃N₄(0001) with 6.0 NH₂ and 6.0 NH per nm²", "r²SCAN+rVV10": -0.24, "HSE06-D3(BJ)": -0.52, "rev-vdW-DF2": -0.18, "RPBE": 0.4, "ωB97M-V": -0.27}], "agreement": {"margin": 0.03, "all methods but RPBE": {"on_each_member's_sign": {"agree": 3, "disagree": 1}, "on_each_pair's_order": {"agree": 6, "disagree": 0}}, "all methods": {"on_each_member's_sign": {"agree": 2, "disagree": 2}, "on_each_pair's_order": {"agree": 4, "disagree": 2}}, "HSE06-D3(BJ) against r²SCAN+rVV10": {"on_each_member's_sign": {"agree": 3, "disagree": 1}, "on_each_pair's_order": {"agree": 6, "disagree": 0}, "mean_difference": -0.23, "mean_absolute_difference_as_percent_of_the_mean_size": 53.5, "mean_absolute_difference_in_changes_between_members_as_percent_of_their_mean_size": 15.7}, "rev-vdW-DF2 against r²SCAN+rVV10": {"on_each_member's_sign": {"agree": 4, "disagree": 0}, "on_each_pair's_order": {"agree": 6, "disagree": 0}, "mean_difference": 0.015, "mean_absolute_difference_as_percent_of_the_mean_size": 15.1, "mean_absolute_difference_in_changes_between_members_as_percent_of_their_mean_size": 16.3}, "RPBE against r²SCAN+rVV10": {"on_each_member's_sign": {"agree": 3, "disagree": 1}, "on_each_pair's_order": {"agree": 4, "disagree": 2}, "mean_difference": 0.342, "mean_absolute_difference_as_percent_of_the_mean_size": 87.8, "mean_absolute_difference_in_changes_between_members_as_percent_of_their_mean_size": 76.1}}}]}